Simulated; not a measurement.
{"formula": "CeEuCo4Si4", "space_group": "P4/mmm", "property": "Mössbauer parameters", "of": {"nucleus": "151Eu"}, "method": {"name": "r²SCAN", "program": "dft", "known_error": "In our tests its isomer shifts missed 26 measured ones by 1.3 mm/s on average, of a range of 14."}, "notes": ["The parameters are for atoms at rest. Velocities are for the γ ray of 21.54 keV. The coupling is eQVzz, for the ground level's tabulated quadrupole moment Q of +903 mb (Stone, IAEA, INDC(NDS)-0833, 2021).", "The isomer shift is against EuF₃, from the density at the nucleus by a straight line that is fitted to the measured shifts of 26 sites. It spreads the shifts of Eu(II) about half as widely again as they are measured. For Eu(III) it has held only in oxides and a fluoride. Beside Cl and Br, r²SCAN left that ion partly divalent, and its shift 4 mm/s too low. We haven't compared this nucleus's calculated couplings with measured ones.", "Spin–orbit coupling is left out, which can move the gradients at and beside Ce and Eu. In our tests it moved some heavy elements' by next to nothing, and Bi's in Bi₂Se₃ by over half.", "The gradients are those of the magnetic state, whose order, uneven filling of the orbitals or slight distortion can give a site a gradient or an asymmetry that the structure's symmetry forbids.", "In a metal, Eu that is really trivalent or of intermediate valence can come out too nearly divalent, with a shift that is several mm/s too low.", "The remaining notes are on the crystal's structure and ground state.", "r²SCAN can give a metal moments that are too large, or that the real one lacks, and can choose the wrong order."], "caution": "The crystal's structure or ground state is in some doubt; see the notes after the results.", "values": {"sites": {"Eu": {"isomer_shift_mm_per_s": -5.1, "quadrupole_coupling_mm_per_s": -10.0, "Vzz_1e21_V_per_m2": -7.95, "asymmetry": 0, "Vzz_axis": "along c"}}}, "structure": {"cell": {"a": 3.986, "c": 9.65}, "sites": [["Ce", "1a", 0, 0, 0], ["Eu", "1d", 0.5, 0.5, 0.5], ["Co", "4i", 0, 0.5, 0.2465], ["Si", "2g", 0, 0, 0.3603], ["Si", "2h", 0.5, 0.5, 0.1347]], "relaxed_in": "r²SCAN", "starting_structure": "a calculated one, made by putting other elements into a structure from the Materials Project or the Crystallography Open Database and relaxing it with the learned potential PET-OMat"}, "ground_state": {"method": "r²SCAN", "program": "dft", "energy_above_hull_meV_per_atom": 8, "magnetic_order": "ferrimagnetic", "kind_of_order_is_decided_in_this_method": false}, "notes_on_the_results": {"notes": ["No hyperfine field is given, since in our tests at Eu and Gd its contact part was 3 to 8 times the whole measured field.", "The remaining notes are on the crystal's structure and ground state.", "r²SCAN leaves the 4f electron of trivalent Ce at the Fermi level, which can make an insulator a metal. A partly filled 4f shell has several states in r²SCAN, and a calculation can end in one that is up to 0.1 eV per atom above the lowest. r²SCAN puts Eu's filled 4f levels too high, which narrows the gap of a compound of divalent Eu or closes it, and its volume can be 5% too small. It also binds trivalent Eu too weakly, by about 0.6 eV for each Eu atom beyond its usual error, in our test against measurement. r²SCAN puts the magnetic metals Cr, Fe and Co too low in energy beside many of their compounds, so one that has been made can seem unstable, most of all where that element is among its competing phases.", "The magnetic order is undecided, since the lowest states are too close to rank with confidence."]}, "run_times": {"this_property": ["r²SCAN single point with electric field gradients, 2 runs (10 atoms, spin-polarised): 77 s (1,210 k-points) and 4.0 min (2,700 k-points) on 16 vCPUs (Intel Xeon)."]}}